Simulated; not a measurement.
{"formula": "CdZnO2", "space_group": "Pna2_1", "property": "spin–orbit splittings at the band edges", "method": {"name": "r²SCAN with spin–orbit coupling", "program": "dft", "known_error": "In our tests on 11 semiconductors with no atom heavier than tellurium, r²SCAN's split-off energies were typically 5% under the measured ones (in Carrier and Wei, arXiv:cond-mat/0403409), while its gaps are usually too narrow, and its spin splittings have had only one test against measurement (Sakano et al., arXiv:1205.3005)."}, "notes": ["The bands, and so the gap, were made self-consistent with spin–orbit coupling, with no atom moved.", "The remaining notes are on the crystal's structure and ground state.", "The gap of an oxide of Zn, Cd, In or tetravalent Sn in r²SCAN is often half the real one."], "caution": "Some of these results are doubtful; see the notes after them.", "structure": {"cell": {"a": 5.897, "b": 6.894, "c": 5.449}, "sites": [["Cd", "4a", 0.0898, 0.1229, 0], ["Zn", "4a", 0.0765, 0.6266, 0.0029], ["O", "4a", 0.0613, 0.6076, 0.3638], ["O", "4a", 0.1004, 0.1423, 0.4073]], "relaxed_in": "r²SCAN", "starting_structure": "a calculated one from the Alexandria database"}, "values": {"r²SCAN_gap_without_the_coupling_eV": 0.48, "r²SCAN_gap_with_the_coupling_eV": 0.46, "valence_top_at": "Γ", "conduction_bottom_at": "Γ", "valence_spin_splitting_meV": 0, "valence_spin_splitting_coefficient_α_eV_Å": 0.08, "conduction_spin_splitting_meV": 0, "conduction_spin_splitting_coefficient_α_eV_Å": "under 0.05"}, "ground_state": {"method": "r²SCAN", "program": "dft", "energy_above_hull_meV_per_atom": 41, "magnetic_order": "none"}, "notes_on_the_results": {"notes": ["r²SCAN's gap with the coupling, 0.46 eV, is well under HSE06's with spin–orbit coupling, 1.58, which can make the spin splittings many times too large.", "Without the coupling, the valence edge at Γ has three levels within 109 meV. With it, the second pair of levels there lies 40 meV lower than the first, and the third 130 meV lower. The closest fit to one threefold level has a split-off energy of 50 meV, with the reverse of the coupling's sign in p orbitals. That doesn't count as a value, since unrelated levels can fit an energy so far under their spread by chance.", "Without the coupling, the conduction edge isn't a threefold level that lies clear of the other bands, so it gets no split-off energy.", "Spins at the valence edge: the band's two branches lie within 1 meV of each other. Near Γ they part by 2αk, with a linear coefficient α of 0.08 eV Å along [0 1 0] and next to nothing across it. The spins turn the opposite way to k as k goes round the point, in Dresselhaus's pattern. Their component along any one axis makes up at most 76% of their squared length, with each direction of k weighted by its splitting squared. But the spin–orbit field that splits the branches keeps less to one axis than the spins do, since they follow it more fully along some axes than along others. The field's share, which is the largest α² over the sum of α² along α's three principal axes, is 73%, and counts as the overall share.", "Spins at the conduction edge: the band's two branches lie within 1 meV of each other. Near Γ they have no splitting that is linear in k, or one with a coefficient under 0.05 eV Å.", "The remaining notes are on the crystal's structure and ground state.", "Learned potentials relaxed some other structures of this formula and put them higher, and DFT didn't calculate them, so one may still be lower."]}, "run_times": {"this_property": ["r²SCAN+SOC single point with band energies (16 atoms, 72 k-points, with a search for the band edges): 3.7 min on 16 vCPUs (AMD EPYC)."]}}